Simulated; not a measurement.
{"formula": "Ba2Be2UO6", "space_group": "R-3m", "property": "relaxed structure and formation energy", "method": {"name": "r²SCAN+U (U = 1 eV on uranium)", "program": "dft", "known_error": "On oxides and halides of Ce and uranium in our tests, it missed measured formation enthalpies by 0.04 eV per atom on average."}, "notes": ["A learned potential took the relaxation's first steps, and DFT finished it. No distortion of lower symmetry was looked for, except any that an order of spins or orbitals brings, so the crystal may be unstable against one.", "The values with spin–orbit coupling rest on a further run, with no atom moved and the spins started along c. All the others leave it out.", "The hull is built from a list of measured and predicted phases of these elements, in the same method. Most of those were relaxed by a learned potential and then loosely by DFT, which in a few left the potential's cell as it was.", "The energies of the metals with a U, and of O₂, F₂ and Cl₂, each have a shift that is fitted to measured formation enthalpies.", "The formation energy is relative to bcc Ba, hcp Be, uranium's fitted energy and O₂'s fitted energy.", "Our list of phases has no other structure of this formula, so none was compared.", "The moments on uranium are the spins alone, without the orbital moment, which opposes the spin and is usually as large or larger. The real moments on uranium, and their order, may be quite different, or they may vanish.", "Uranium has no stable isotope, so this crystal is radioactive.", "The formation energy isn't corrected for spin–orbit coupling.", "In our tests on UO₂, CeO₂ and CeF₃, the gap in r²SCAN+U was about 1 to 3 eV too narrow (against the measured gaps in Chen and Kaltsoyannis, J. Phys. Chem. C 126, 11426, 2022; Lukens et al., Chemical Science, 2023; and Itoh et al., Journal of Luminescence, 2009).", "With spin–orbit coupling a gap in r²SCAN+U is usually too narrow, so it needn't be nearer the real one than the gap without.", "r²SCAN+U can choose the wrong magnetic order, or give one to a crystal that really has none."], "caution": "Some of these results are doubtful; see the notes after them.", "structure": {"cell": {"a": 5.652, "c": 17.553}, "sites": [["Ba", "6c", 0, 0, 0.2151], ["Be", "6c", 0, 0, 0.4181], ["U", "3a", 0, 0, 0], ["O", "18h", 0.1577, 0.8423, 0.5836]], "relaxed_in": "r²SCAN+U (U = 1 eV on uranium)", "before_relaxation": {"source": "a calculated one from the Alexandria database", "space_group": "R-3m", "cell": {"a": 5.703, "c": 17.579}, "sites": [["Ba", "6c", 0, 0, 0.2173], ["Be", "6c", 0, 0, 0.417], ["U", "3a", 0, 0, 0], ["O", "18h", 0.1573, 0.8427, 0.5853]]}}, "values": {"formation_energy_eV_per_atom": -3.172, "energy_above_hull_meV_per_atom": 37, "band_gap_eV": 1.77, "gap_is_direct": false, "least_direct_gap_eV": 1.93, "density_g_per_cm3": 6.43, "volume_Å3_per_atom": 14.72, "magnetic_order": "ferromagnetic", "kind_of_order_is_decided_in_this_method": false, "net_moment_μB_per_formula_unit": 2.0, "band_gap_with_spin_orbit_eV": 1.61, "dimensions_of_bonding": 3, "is_polar": false, "nearest_neighbours_Å": {"Be–O": 1.54, "U–O": 2.25, "Ba–O": 2.89}, "neighbours": {"Ba": "9 O at 2.89 Å", "Be": "3 O at 1.54 Å [BeO₃ trigonal plane]", "U": "6 O at 2.25 Å [UO₆ octahedron, angles 83 to 97°]", "O": "1 Be at 1.54 Å, 1 U at 2.25 Å and 3 Ba at 2.89 Å"}, "shortest_distances_of_other_pairs_Å": {"Be–Be": 2.87, "Ba–Be": 3.32, "Be–U": 3.59, "Ba–Ba": 3.68, "Ba–U": 3.78}, "lowest_mixture_of_other_formulas": [{"formula": "BaBe2O3", "space_group": "Cmcm", "share_of_atoms": 0.545, "formation_energy_eV_per_atom": -3.018, "structure_is_from": "our own calculations"}, {"formula": "BaUO3", "space_group": "Pnma", "share_of_atoms": 0.455, "formation_energy_eV_per_atom": -3.439, "structure_is_from": "the Materials Project"}], "energy_above_that_mixture_meV_per_atom": 37}, "notes_on_the_results": {"notes": ["The lowest orders that were compared lie within 1 meV per magnetic atom of each other, so in this method the crystal would order only below about 10 K, if at all, unless other pairs of spins couple more strongly.", "Through its 9 O, Ba shares faces with 3 Ba and 1 U, edges with 3 Be and 3 U, and corners with 6 Ba and 3 Be. Through its 3 O, Be shares edges with 3 Ba, and corners with 3 Ba and 3 U. Through its 6 O, U shares faces with 2 Ba, edges with 6 Ba, and corners with 6 Be.", "The magnetic order is undecided, since the lowest states are too close to rank with confidence.", "The gap depends on the order: in r²SCAN+U and on the same k-points, another state, with opposed spins and no net moment, has a gap that is 0.19 eV wider.", "Occupations of the f shells' natural orbitals, out of 1 for each spin, with U = 1 eV on uranium: U, majority 0.99 × 2, 0.14 × 2, 0.08, 0.05 × 2 and minority 0.10 × 2, 0.09, 0.05 × 2, 0.03, 0.00. These 5f orbitals are found without spin–orbit coupling, which would mix them, so the real states are combinations of them.", "The electrons with a U may settle in several states, and this is the lowest that a search found in this cell.", "The band gap is indirect, from the zone-boundary point k = (0, 0, 1.5) to the zone-boundary point k = (0.5, 0, 0.5). Both edges of the gap belong to the majority spin. The least direct gap within one spin lies at the zone-boundary point k = (0.5, 0, 0.5). Here k is in the reciprocal axes of the conventional cell."]}, "run_times": {"relaxation_and_ground_state": ["The learned potential PET-OMat, first guess at the structure, which DFT may not use (11 atoms): 15 s on 4 vCPUs (AMD EPYC).", "r²SCAN+U single point, 10 runs: from 7 s (11 atoms, 50 k-points, light settings) to 50 s (22 atoms, 32 k-points, spin-polarised, light settings) on 4 vCPUs (Intel Xeon), summing to 3.7 min.", "r²SCAN+U single point, 2 runs (spin-polarised): 20 s (11 atoms, 400 k-points) and 53 s (22 atoms, 200 k-points) on 16 vCPUs (Intel Xeon).", "r²SCAN+U search for the lowest filling of the orbitals, 2 runs (11 atoms, 16 k-points, spin-polarised, light settings): 11 s each on 4 vCPUs (Intel Xeon).", "r²SCAN+U relaxation (11 atoms, 4×4×4 k-mesh, spin-polarised, 7 steps): 2.0 min on 4 vCPUs (Intel Xeon).", "r²SCAN+U single point with band energies, 2 runs (11 atoms, 400 k-points, spin-polarised): 19 s (bands at 39 k-points) and 32 s (bands at 60 k-points) on 16 vCPUs (Intel Xeon).", "r²SCAN+U single point with band energies (11 atoms, 50 k-points, bands at 15 k-points, spin-polarised): 31 s on 4 vCPUs (Intel Xeon).", "r²SCAN+U+SOC single point with band energies, 2 runs (11 atoms, 50 k-points): 28 s (bands at 15 k-points) and 79 s (with a search for the band edges over many further k-points) on 16 vCPUs (Intel Xeon).", "Together these used 89 vCPU-minutes."]}}